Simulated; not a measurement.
{"title": "Mo dissolved in Ag", "series": ["Guests in Ag, on the host's site", "Mo in elemental metals, on the host's site"], "method": "Plane-wave PAW DFT in our DFT code, in a neutral periodic cell of the ideal crystal, of fixed size, at 0 K, with no zero-point energy or spin–orbit coupling. The learned potential PET-MAD-S 1.6 proposed starting structures, and gives none of the values. r²SCAN relaxed them with quicker settings: a 2×2×2 k-mesh, a smearing of 0.2 eV, coarser grids, larger cores for a host's late metals, and plane waves that fade out around 390 eV. r²SCAN's energies are single points at those structures, on a 6×6×6 mesh (interpolated from a coarser one) with that cutoff at 450 eV and a search for lower electronic and magnetic states, and are extrapolated from a smearing of 0.1 eV to none. PBEsol, RPBE and optB86b-vdW gave single points on the coarse mesh, with spin only where r²SCAN has moments and with those structures stretched to each one's own lattice, and take r²SCAN's correction for the mesh. As a second code, VASP repeated r²SCAN's single points on the coarse mesh, at 600 eV and with its own PAW datasets, and takes the same correction. It's left out where its run seems to have lost the guest's moment, or didn't converge.", "definitions": "A solution energy is that of putting one guest atom in the crystal, and is positive where that costs energy. The guest comes from body-centred cubic Mo. A removed host atom joins the host. A relaxation volume is by how much the defect would swell a free crystal, from the cell's pressure. The strain energy is roughly what that swelling would take off the solution energy, and hasn't been taken off. A route's highest saddle includes the making of any vacancy, and so is its activation energy in equilibrium, along its easiest direction. Routes and sites that aren't listed aren't compared, and may be lower.", "known_errors": "These solution energies haven't been checked against measurements. In metals, solutes' activation energies by vacancies were on average 6% off the measured ones, and their differences 74%. That misses our mark for the differences. In tests, a final mesh 1.6 times as dense moved 9 solution energies by 0.03 eV on average (0.9% of their size, and 0.06 eV at most). Cells of twice the size moved 15 solution energies by 0.05 eV on average (1.4% of their size, and 0.19 eV at most). VASP in our DFT code's place moved 9 solution energies by 0.01 eV on average (0.3% of their size, and 0.03 eV at most).", "host": {"name": "Ag", "structure": "face-centred cubic", "space_group": "Fm-3m (225)", "r²SCAN lattice constants, Å": [4.105, 4.105, 4.105], "r²SCAN bulk modulus, GPa": 104, "supercell": "108 sites, at least 12.31 Å from their images"}, "sites": {"on the Ag site": {"solution energy, eV": {"r²SCAN": 2.48, "PBEsol": 2.46, "RPBE": 2.54, "optB86b-vdW": 2.58}, "agreement": "r²SCAN, PBEsol, RPBE and optB86b-vdW put it from 2.46 to 2.58 eV, a spread of 5% of r²SCAN's value.", "in r²SCAN": {"guest's nearest atoms' distances, Å": {"Ag": [2.91, 2.91, 2.91, 2.91, 2.91, 2.91, 2.91, 2.91, 2.91, 2.91, 2.91, 2.91]}, "guest's Bader charge, e": 0.65, "guest's Bader volume, Å³": 17.2, "guest's moment, μB": 2.96, "relaxation volume, Å³": 1.6, "guest's moment in the other methods, μB": {"PBEsol": 1.9, "RPBE": 2.87, "optB86b-vdW": 2.19}, "those distances in the perfect crystal, Å": {"Ag": [2.9, 2.9, 2.9, 2.9, 2.9, 2.9, 2.9, 2.9, 2.9, 2.9, 2.9, 2.9]}, "guest's distance from the site, Å": 0.0, "largest move of a host atom, Å": 0.01, "strain energy of the fixed cell, eV": 0.0, "atoms around the guest (x y z from it, Å)": "Ag 2.06 0.00 -2.06; Ag 0.00 2.06 -2.06; Ag 2.06 2.06 0.00; Ag -2.06 2.06 0.00; Ag 2.06 0.00 2.06; Ag -2.06 0.00 -2.06; Ag 2.06 -2.06 0.00; Ag -2.06 -2.06 0.00; Ag -2.06 0.00 2.06; Ag 0.00 2.06 2.06; Ag 0.00 -2.06 -2.06; Ag 0.00 -2.06 2.06"}}}, "compared": {"each route's highest saddle over the guest on its lowest site, eV": {"by vacancies": {"r²SCAN": 1.67, "PBEsol": 2.15, "RPBE": 1.51, "optB86b-vdW": 1.98}}}, "run_times": ["r²SCAN relaxation of the perfect supercell, in our DFT code (108 atoms): 87 s on 16 vCPUs (AMD EPYC).", "r²SCAN single points at the full cutoff, on the fine mesh with a search for lower electronic states, and on the coarse mesh, in our DFT code, 2 runs (108 atoms): 42 to 44 s each on one H100.", "single points in PBEsol, RPBE, optB86b-vdW, in our DFT code, 2 runs (108 atoms): 12 to 33 s each on one H100.", "relaxations of a reference crystal or molecule in each functional, in our DFT code, 4 runs (1 atoms): 5 to 16 s each on 8 vCPUs (AMD EPYC, Intel Xeon).", "a search for single sites' forms with the learned potential PET-MAD-S 1.6, which only proposes structures (108 atoms): 121 s on 4 vCPUs (AMD EPYC).", "r²SCAN relaxations of one site, in our DFT code (108 atoms): 465 s on 8 vCPUs (AMD EPYC 9755)."]}